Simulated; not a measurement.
{"formula": "SnP4O11", "space_group": "Cmce", "property": "orbital make-up of the electronic states", "method": {"name": "r²SCAN, with Löwdin's projections of the states", "program": "our DFT code", "known_error": "In our tests on 61 crystals, our DFT code and VASP agreed within 0.05 eV on a centre and 1 point on a share nine times in ten, but another choice of orbitals often changes a share by 10 to 60% of itself, and typically moves a centre by 0.1 eV, or by 0.3 for an early metal's d and 0.7 for a metal's p."}, "notes": ["Our DFT code projects the states on free atoms' orbitals, made orthogonal by Löwdin's method, and our own script averages over energy, so counts and shares are approximate.", "A shell's centre is the mean energy of the middle 80% of its filled states, over all its element's atoms, and its marks are the means around their 10% and 90% points. Its count includes its share of the bonds, so a formally empty shell has one too.", "Energies are from the valence-band top, and states are counted down to −12 eV, or −17 for Sn 5s. A shell may have gaps between its marks, so its centre is a mean and needn't be a level. Weight in a distant band can pull a mark far out, and the centre too.", "The shares of the highest filled and the lowest empty state are means over any states that are degenerate with them. Those within 0.3 eV can differ, since a flatter band nearby can outweigh that state.", "These states are calculated without spin–orbit coupling, which would split Sn 5p.", "The remaining notes are on the crystal's structure and ground state.", "The gap in r²SCAN is typically 20 to 30% too narrow, by our tests."], "caution": "Some of these results are doubtful; see the notes after them.", "structure": {"cell": {"a": 13.176, "b": 12.466, "c": 12.105}, "sites": [["Sn", "8f", 0, 0.2175, 0.0155], ["P", "8d", 0.2041, 0, 0], ["P", "8f", 0, 0.06, 0.2707], ["P", "16g", 0.1641, 0.0838, 0.6718], ["O", "8e", 0.25, 0.3689, 0.25], ["O", "8f", 0, 0.0886, 0.388], ["O", "8f", 0, 0.1389, 0.1794], ["O", "16g", 0.095, 0.0216, 0.7556], ["O", "16g", 0.1158, 0.1704, 0.6101], ["O", "16g", 0.1524, 0.1047, 0.9952], ["O", "16g", 0.2157, 0.0074, 0.3967]], "relaxed_in": "r²SCAN", "starting_structure": "a calculated one from the Alexandria database"}, "values": {"filled_shells": {"Sn 5s": {"electrons_per_atom": 1.8, "centre_eV": -2.49, "lower_mark_eV": -8.0, "upper_mark_eV": -0.1}, "Sn 5p": {"electrons_per_atom": 0.9, "centre_eV": -4.48, "lower_mark_eV": -7.2, "upper_mark_eV": -0.3}, "P 3p": {"electrons_per_atom": 1.1, "centre_eV": -6.75, "lower_mark_eV": -10.6, "upper_mark_eV": -2.6}, "O 2p": {"electrons_per_atom": 4.8, "centre_eV": -4.11, "lower_mark_eV": -8.3, "upper_mark_eV": -1.6}}, "shares_within_0.3_eV_of_the_valence_band_top_percent": {"Sn 5s": 50, "O 2p": 31, "Sn 5p": 7, "P 3p": 3, "the rest": 9}, "shares_within_0.3_eV_of_the_conduction_band_bottom_percent": {"Sn 5p": 48, "O 2p": 7, "P 3p": 3, "Sn 5s": 1, "the rest": 42}, "shares_of_the_highest_filled_state_percent": {"Sn 5s": 48, "O 2p": 35, "Sn 5p": 7, "P 3p": 2, "the rest": 8}, "shares_of_the_lowest_empty_state_percent": {"Sn 5p": 50, "O 2p": 6, "P 3p": 2, "the rest": 42}}, "ground_state": {"method": "r²SCAN", "program": "our DFT code", "energy_above_hull_meV_per_atom": 25, "magnetic_order": "none"}, "notes_on_the_results": {"notes": ["What a shell has below the lowest energy that is counted, as in the 2s bands of N, O and F, is left out, so its count can be short. That limit may run through a band here, so the marks and centres of P 3p may depend on it.", "The rest of the states lies in shells that aren't named, such as most elements' outer s, or in no orbital, as between the atoms. At the conduction-band bottom it is so large that the named shells are a poor description."]}, "run_times": {"this_property": ["Our DFT code, r²SCAN single point with density of states (64 atoms, 3×3×3 k-mesh, 180-point k-mesh for the density of states): 87 s on 16 vCPUs (AMD EPYC)."]}}